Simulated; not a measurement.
{"formula": "La6Zn2N", "space_group": "P2_1/c", "property": "magnetic moments under pressure", "method": {"name": "r²SCAN, from cells of slightly less and more volume with the shape and atoms relaxed, at 0 K", "program": "dft", "known_error": "In our tests of r²SCAN on three strongly magnetic metals, the net moment's fall with pressure was within 12% of the measured one in two of them, but three times too small in YFe₂, and in 29 crystals whose d ln m/d ln V was 1 or more, another meta-GGA found no magnetic order in half, and typically differed by a factor of two in the rest."}, "caution": "The crystal's structure or ground state is in some doubt; see the notes after the results.", "structure": {"cell": {"a": 6.78, "b": 7.391, "c": 12.491, "beta": 121.78}, "sites": [["La", "4e", 0.1339, 0.205, 0.4507], ["La", "4e", 0.2617, 0.6788, 0.45], ["La", "4e", 0.3491, 0.0197, 0.2328], ["Zn", "4e", 0.181, 0.0864, 0.7411], ["N", "2a", 0, 0, 0]], "relaxed_in": "r²SCAN", "starting_structure": "a calculated one from the Alexandria database"}, "values": {"log_moment_slope_with_log_volume": 7.6, "hydrostatic_bulk_modulus_GPa": 32.4}, "ground_state": {"method": "r²SCAN", "program": "dft", "energy_above_hull_meV_per_atom": 54, "magnetic_order": "ferromagnetic", "kind_of_order_is_decided_in_this_method": false}, "notes_on_the_results": {"notes": ["With 2% less and more volume (steps of 0.02 in ln V), and the shape and atoms relaxed, in the same magnetic order, the pressure changes by +0.64 and −0.65 GPa, which is a bulk modulus of 32.4 GPa. Each 1% of volume changes a by 0.39%, b by 0.44% and c by 0.25%, and the angles too.", "The integral of the spin density's size, which is 0.24 μB per atom, changes by −18.55% when squeezed and by +11.85% when stretched, so d ln m/d ln V is 7.60. The net moment changes by −0.105 and +0.040 μB per formula unit.", "The remaining notes are on the crystal's structure and ground state.", "The magnetic order is undecided, since the lowest states are too close to rank with confidence. DFT often gives a metal weak moments that the real one lacks, so this one's may not be real."]}, "run_times": {"this_property": ["r²SCAN relaxation in a fixed cell, 9 runs (18 atoms, 180 k-points, spin-polarised): from 3.3 min (4 steps) to 12 min (6 steps) on 16 vCPUs, summing to 60 min."]}}